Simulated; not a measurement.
{"formula": "GdErCl6", "space_group": "C2", "property": "band gap", "method": {"name": "HSE06, without phonons or spin–orbit coupling", "program": "our DFT code"}, "notes": ["The least direct gap is taken within one spin.", "Real 4f levels can lie within the gap, and absorb light below it.", "HSE06 with spin–orbit coupling isn't set up here for magnets.", "Coordinates of k are in the reciprocal axes of the conventional cell.", "The remaining notes are on the crystal's structure and ground state.", "Er is calculated as trivalent, with its 4f electrons held in the core, so their moment and levels are left out. Its PAW file is pslibrary's, regenerated with an added f projector that was set by agreement with VASP.", "r²SCAN+rVV10 can choose the wrong magnetic order, or give one to a crystal that really has none."], "caution": "The crystal's structure or ground state is in some doubt; see the notes after the results.", "structure": {"cell": {"a": 6.859, "b": 11.832, "c": 6.32, "beta": 111.08}, "sites": [["Gd", "2a", 0, 0, 0], ["Er", "2a", 0, 0.6673, 0], ["Cl", "4c", 0.2201, 0.8301, 0.2533], ["Cl", "4c", 0.2358, 0.6578, 0.7557], ["Cl", "4c", 0.2456, 0.0136, 0.7538]], "relaxed_in": "r²SCAN+rVV10", "starting_structure": "a calculated one from the Open Quantum Materials Database"}, "values": {"band_gap_eV": 5.78, "gap_type": "indirect", "valence_top_at": "Γ", "conduction_bottom_at": "zone-boundary point k = (0, 1, 0)", "least_direct_gap_eV": 5.93, "least_direct_gap_at": "zone-boundary point k = (0, 1, 0)", "band_gap_with_spin_orbit_eV": null}, "ground_state": {"method": "r²SCAN+rVV10", "program": "our DFT code", "energy_above_hull_meV_per_atom": 39, "band_gap_eV": 4.1, "magnetic_order_without_the_4f_moments_of_Er": "ferromagnetic", "kind_of_order_is_decided_in_this_method": false}, "notes_on_the_results": {"notes": ["Both edges belong to the majority spin.", "The remaining notes are on the crystal's structure and ground state.", "The magnetic order is undecided, since the lowest states are too close to rank with confidence.", "The gap depends on the order: in r²SCAN+rVV10 and on the same k-points, another state, with opposed spins and no net moment, has a gap that is 0.06 eV wider."], "on_the_method": {"known_error": "In our tests on ten ionic halides to which it gave 4 to 6 eV, HSE06 was 1.1 to 2.6 eV narrower than the measured band gap."}}, "run_times": {"this_property": ["Our DFT code, HSE06 single point with band energies (8 atoms, 3×3×3 k-mesh, bands at 7 k-points, spin-polarised): 2.1 min on 16 vCPUs (Intel Xeon)."]}}